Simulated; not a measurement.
{"material": "amorphous Mg₀.₉Er₀.₁O₁.₀₅ on Si", "family": "amorphous insulators on silicon, germanium and other cubic channels", "design": {"channel": "Si", "host": "Mg", "guest": "Er", "share": 0.1, "nitrogen": 0}, "what": "one periodic stack of amorphous Mg₀.₉Er₀.₁O₁.₀₅ and Si(001), with two interfaces", "formula": "Er6Mg58O83Si88", "method": "A stack is periodic, with two abrupt interfaces on Si(001), and has no native oxide, interlayer, hydrogen or fixed charge. The insulator has just enough extra anions to take the electrons of the faces' cut bonds. The insulator was melted and quenched between the faces by the learned potential PET-MAD, with every mass set to 25 u, under restraints that keep the channel whole, its back bonds free of anions, the anions apart and the film unpolarised. Then r²SCAN relaxed it for up to about eight steps at one k-point, with the channel's inner planes held, and lined up the two sides by the potentials at their atoms. The insulator's edges are medians over 6 cells of the glass alone, which PET-MAD quenched and r²SCAN relaxed. They are from PBE0 with 1/ε∞ of exact exchange, in one snapshot of PET-MAD's zero-point and 300 K vibrations. The channel's edges are HSE06's at r²SCAN's lattice, with the valence edge raised as spin–orbit coupling raises r²SCAN's. The code is our DFT code, but for the channel's lattice and spin–orbit shift and the glass's ε∞, which are VASP's.", "check_against_measurements": {"summary": "This method failed its check, against internal photoemission from one group on 12 channels and photoemission from seven groups on silicon. Between channels, a change in the insulator's conduction edge over the channel's valence edge was 0.68 eV off (root mean square), where 0.5 was allowed and predicting no change gives 0.70. A change of insulator was 0.69 eV off for electrons, against 0.64, and 0.87 for holes, against 0.92. Without silica, both were about twice as far off as predicting no change. Against internal photoemission, the conduction edges of insulators other than silica lay 0.5 eV too low on silicon, on average, and 0.5 eV too high on germanium. Barriers for holes were 0.7 eV too high on average, and Al₂O₃'s and HfO₂'s on silicon 0.9 to 2.3 eV too high. Nine of the alloy channels weren't compared, SiGe among them. The channel's gap, which the barrier for electrons subtracts, is unchecked, as are the density, the permittivity and the bonds.", "properties": {}}, "known_limit": "Where our DFT code holds a lanthanide's 4f shell in the core, it uses pslibrary's PAW files with an added f projector. That projector was set by agreement with VASP, so a repeat in VASP isn't wholly independent.", "caveats": ["The potential feels no long-range field, and it sets where the ions near the interface end up, and so the interface's dipole. Melting eight pairs again in r²SCAN moved their mean barriers by up to 0.7 eV, and the standard errors leave that out.", "A stack has a gap if r²SCAN gives it over 0.3 eV at its one k-point. The others are averaged in, and the mean is unsound if they are the majority.", "The learned potential treated Er as Y. DFT has Er with its 4f shell in the core, so the edges leave out any 4f levels.", "By our own rule, a cell is partly crystallised if its cations' strongest Bragg peak is over half a perfect crystal's. Glassy ones have 0.15 to 0.4 of it, and some lie between.", "The hybrid's gaps of these glasses can miss those of real films by about 2 eV either way. Silica's is 9.9 eV against a measured 8.9 (Afanas'ev and Stesmans, 2000)."], "against_photoemission": "This very pair wasn't compared. In the check's MgO on Si, the insulator's conduction edge over the channel's valence edge is 0.80 eV below one group's measured value, and the barrier for holes is 0.31 eV above what follows from that group's gap of the insulator. This design may miss by another amount.", "this_stack": {"electron_barrier_ev": 1.546, "hole_barrier_ev": 3.062, "r2scan_gap_at_one_k_point_ev": 1.262}, "mean_of_all_stacks": {"electron_barrier_ev": 1.345, "hole_barrier_ev": 3.266, "percent_with_a_gap": 100.0}, "partly_crystallised": false, "strongest_bragg_peak_of_the_cations": 0.287, "mean_atom_of_the_channel_faces": {"bonds_to_insulator_anions": 2.0, "bonds_to_insulator_cations": 0.062, "bonds_along_the_face": 0.0, "share_with_under_four_bonds": 0.0}, "largest_force_left_ev_angstrom": 0.056, "quench_ps": 14.4, "structure_from_learned_potential": {"lattice_angstrom": [[10.88, 0.0, 0.0], [0.0, 10.88, 0.0], [0.0, 0.0, 31.228]], "sites_fractional": [["Si", 0.9755, 0.9891, 0.4324], ["Si", 0.273, 0.2635, 0.4397], ["Si", 0.0206, 0.5181, 0.4359], ["Si", 0.2314, 0.736, 0.4323], ["Si", 0.5046, 0.0201, 0.4398], ["Si", 0.7247, 0.2185, 0.4382], ["Si", 0.4851, 0.4762, 0.4358], ["Si", 0.7697, 0.7766, 0.4353], ["Si", 0.1231, 0.3667, 0.3956], ["Si", 0.3742, 0.1262, 0.3928], ["Si", 0.1202, 0.8773, 0.3912], ["Si", 0.3807, 0.6263, 0.3933], ["Si", 0.6273, 0.3691, 0.3937], ["Si", 0.8651, 0.1242, 0.3904], ["Si", 0.6179, 0.8784, 0.3951], ["Si", 0.8755, 0.6272, 0.3936], ["Si", 0.9978, 0.2493, 0.3496], ["Si", 0.2495, 0.0015, 0.3491], ["Si", 0.9987, 0.7491, 0.3478], ["Si", 0.2493, 0.4971, 0.3504], ["Si", 0.5001, 0.2496, 0.3485], ["Si", 0.7434, 0.9966, 0.3482], ["Si", 0.5013, 0.7514, 0.3494], ["Si", 0.7499, 0.4997, 0.3503], ["Si", 0.125, 0.125, 0.3048], ["Si", 0.375, 0.375, 0.3048], ["Si", 0.125, 0.625, 0.3048], ["Si", 0.375, 0.875, 0.3048], ["Si", 0.625, 0.125, 0.3048], ["Si", 0.875, 0.375, 0.3048], ["Si", 0.625, 0.625, 0.3048], ["Si", 0.875, 0.875, 0.3048], ["Si", 0.0, 0.0, 0.2613], ["Si", 0.25, 0.25, 0.2613], ["Si", 0.0, 0.5, 0.2613], ["Si", 0.25, 0.75, 0.2613], ["Si", 0.5, 0.0, 0.2613], ["Si", 0.75, 0.25, 0.2613], ["Si", 0.5, 0.5, 0.2613], ["Si", 0.75, 0.75, 0.2613], ["Si", 0.125, 0.375, 0.2177], ["Si", 0.375, 0.125, 0.2177], ["Si", 0.125, 0.875, 0.2177], ["Si", 0.375, 0.625, 0.2177], ["Si", 0.625, 0.375, 0.2177], ["Si", 0.875, 0.125, 0.2177], ["Si", 0.625, 0.875, 0.2177], ["Si", 0.875, 0.625, 0.2177], ["Si", 0.0, 0.25, 0.1742], ["Si", 0.25, 0.0, 0.1742], ["Si", 0.0, 0.75, 0.1742], ["Si", 0.25, 0.5, 0.1742], ["Si", 0.5, 0.25, 0.1742], ["Si", 0.75, 0.0, 0.1742], ["Si", 0.5, 0.75, 0.1742], ["Si", 0.75, 0.5, 0.1742], ["Si", 0.125, 0.125, 0.1306], ["Si", 0.375, 0.375, 0.1306], ["Si", 0.125, 0.625, 0.1306], ["Si", 0.375, 0.875, 0.1306], ["Si", 0.625, 0.125, 0.1306], ["Si", 0.875, 0.375, 0.1306], ["Si", 0.625, 0.625, 0.1306], ["Si", 0.875, 0.875, 0.1306], ["Si", 0.008, 0.9908, 0.0873], ["Si", 0.2527, 0.2527, 0.0862], ["Si", 0.9963, 0.5033, 0.0862], ["Si", 0.2553, 0.7489, 0.0854], ["Si", 0.4983, 0.002, 0.0863], ["Si", 0.7578, 0.2466, 0.0888], ["Si", 0.4999, 0.4981, 0.0867], ["Si", 0.754, 0.7519, 0.0866], ["Si", 0.1215, 0.3763, 0.044], ["Si", 0.3904, 0.1415, 0.0411], ["Si", 0.1406, 0.881, 0.0399], ["Si", 0.3769, 0.6206, 0.0408], ["Si", 0.6433, 0.3814, 0.0472], ["Si", 0.8817, 0.1159, 0.0468], ["Si", 0.6248, 0.8745, 0.0442], ["Si", 0.8872, 0.6411, 0.0401], ["Si", 0.0214, 0.2216, 0.0039], ["Si", 0.2535, 0.0312, 0.9986], ["Si", 0.0383, 0.7409, 0.9933], ["Si", 0.2261, 0.514, 0.9992], ["Si", 0.5519, 0.2445, 0.0], ["Si", 0.7384, 0.0151, 0.0034], ["Si", 0.5276, 0.7277, 0.0001], ["Si", 0.7427, 0.5262, 0.0026], ["O", 0.7873, 0.5127, 0.8207], ["O", 0.0125, 0.1592, 0.6407], ["O", 0.9713, 0.8051, 0.636], ["O", 0.167, 0.4321, 0.7126], ["Mg", 0.0411, 0.5338, 0.7419], ["O", 0.4178, 0.0734, 0.8171], ["O", 0.8841, 0.5715, 0.7202], ["O", 0.3703, 0.2825, 0.8722], ["O", 0.0458, 0.9505, 0.7982], ["O", 0.2368, 0.6169, 0.6315], ["O", 0.6113, 0.124, 0.4516], ["Mg", 0.1442, 0.2857, 0.6758], ["Mg", 0.6227, 0.2443, 0.6903], ["O", 0.6593, 0.975, 0.7968], ["O", 0.4917, 0.8449, 0.8707], ["Mg", 0.8518, 0.1179, 0.6815], ["O", 0.5754, 0.3146, 0.8163], ["Mg", 0.531, 0.0842, 0.7648], ["Mg", 0.6693, 0.8179, 0.7668], ["Mg", 0.8726, 0.6647, 0.6028], ["O", 0.6473, 0.1304, 0.9861], ["O", 0.375, 0.4723, 0.7866], ["O", 0.0613, 0.4552, 0.7964], ["Mg", 0.3851, 0.6213, 0.5874], ["Mg", 0.5212, 0.386, 0.7599], ["Mg", 0.6398, 0.4303, 0.9216], ["O", 0.7801, 0.256, 0.4851], ["Mg", 0.4854, 0.9473, 0.9247], ["Mg", 0.5915, 0.8314, 0.58], ["Mg", 0.9608, 0.5565, 0.8357], ["O", 0.2515, 0.814, 0.567], ["O", 0.01, 0.5575, 0.5757], ["Mg", 0.8568, 0.8421, 0.9171], ["Mg", 0.2175, 0.3798, 0.773], ["O", 0.6951, 0.7882, 0.7042], ["O", 0.7486, 0.042, 0.6304], ["Mg", 0.5219, 0.1779, 0.8547], ["Mg", 0.2418, 0.5908, 0.6929], ["O", 0.7523, 0.5657, 0.6371], ["O", 0.259, 0.7373, 0.8994], ["Mg", 0.1358, 0.7855, 0.7907], ["Mg", 0.9043, 0.8292, 0.8287], ["O", 0.3151, 0.8017, 0.7805], ["O", 0.497, 0.4926, 0.6184], ["O", 0.2652, 0.4423, 0.957], ["O", 0.9923, 0.4898, 0.4856], ["O", 0.2335, 0.0723, 0.5681], ["Mg", 0.6572, 0.9164, 0.8571], ["O", 0.862, 0.2133, 0.7982], ["Mg", 0.3358, 0.9463, 0.6042], ["O", 0.4686, 0.275, 0.5487], ["Mg", 0.3673, 0.388, 0.5139], ["O", 0.0119, 0.7824, 0.5217], ["O", 0.7684, 0.7987, 0.5743], ["Mg", 0.1188, 0.2025, 0.5885], ["Mg", 0.6644, 0.63, 0.8473], ["Mg", 0.38, 0.3597, 0.9261], ["Mg", 0.3933, 0.8315, 0.5194], ["O", 0.5891, 0.6715, 0.7904], ["Mg", 0.1015, 0.0207, 0.6705], ["Mg", 0.4483, 0.4245, 0.8411], ["O", 0.1726, 0.0518, 0.8827], ["O", 0.1304, 0.6237, 0.9843], ["Er", 0.9204, 0.7788, 0.7111], ["O", 0.6281, 0.6184, 0.9888], ["Mg", 0.858, 0.232, 0.6086], ["Mg", 0.4001, 0.8984, 0.822], ["O", 0.4912, 0.7866, 0.9548], ["O", 0.1331, 0.622, 0.4439], ["Mg", 0.3331, 0.8409, 0.7131], ["Mg", 0.1646, 0.4826, 0.5993], ["Mg", 0.8003, 0.0685, 0.7707], ["O", 0.1992, 0.1375, 0.7061], ["Mg", 0.3784, 0.1352, 0.6961], ["Mg", 0.8463, 0.8402, 0.5191], ["O", 0.016, 0.7928, 0.944], ["O", 0.8386, 0.7664, 0.7752], ["Mg", 0.9059, 0.3881, 0.9173], ["Mg", 0.0956, 0.0808, 0.7569], ["Mg", 0.1003, 0.1798, 0.9203], ["Mg", 0.9093, 0.4411, 0.539], ["O", 0.5318, 0.4857, 0.4856], ["O", 0.2593, 0.783, 0.4808], ["Er", 0.128, 0.6308, 0.52], ["Mg", 0.6459, 0.3309, 0.5252], ["O", 0.7001, 0.0936, 0.7189], ["Mg", 0.2028, 0.8974, 0.9137], ["Mg", 0.7494, 0.336, 0.8265], ["Mg", 0.0191, 0.0587, 0.8471], ["Er", 0.5708, 0.631, 0.6716], ["O", 0.1568, 0.2119, 0.7976], ["O", 0.3625, 0.3888, 0.4455], ["O", 0.1393, 0.131, 0.9828], ["O", 0.7017, 0.2712, 0.5814], ["Mg", 0.0097, 0.2973, 0.8192], ["Mg", 0.6689, 0.4484, 0.5999], ["Mg", 0.3857, 0.1168, 0.5311], ["Mg", 0.9171, 0.1592, 0.5152], ["O", 0.2717, 0.2258, 0.4898], ["Mg", 0.4306, 0.6989, 0.9019], ["O", 0.1109, 0.7023, 0.7301], ["Mg", 0.1033, 0.6542, 0.8981], ["O", 0.0058, 0.5088, 0.893], ["O", 0.5244, 0.5367, 0.8855], ["Mg", 0.7485, 0.5843, 0.7638], ["O", 0.0305, 0.0616, 0.4736], ["O", 0.7327, 0.4897, 0.5425], ["O", 0.5261, 0.3191, 0.9556], ["O", 0.5185, 0.8013, 0.6361], ["O", 0.8697, 0.8883, 0.4509], ["O", 0.9579, 0.2507, 0.9577], ["O", 0.9619, 0.0032, 0.7142], ["O", 0.2377, 0.9044, 0.6577], ["O", 0.3173, 0.9819, 0.9548], ["Mg", 0.4115, 0.3263, 0.6107], ["Er", 0.611, 0.9461, 0.675], ["Mg", 0.6308, 0.6159, 0.5161], ["O", 0.7454, 0.3162, 0.8903], ["O", 0.4352, 0.9829, 0.484], ["O", 0.4921, 0.992, 0.572], ["Mg", 0.2727, 0.1536, 0.8405], ["O", 0.7589, 0.7673, 0.871], ["O", 0.927, 0.0053, 0.5494], ["O", 0.7935, 0.2898, 0.6672], ["O", 0.4922, 0.1845, 0.6455], ["O", 0.4833, 0.2361, 0.7321], ["Er", 0.117, 0.9457, 0.5279], ["O", 0.4532, 0.9777, 0.7179], ["Mg", 0.1529, 0.7728, 0.6233], ["O", 0.9833, 0.2218, 0.8766], ["O", 0.2777, 0.5111, 0.548], ["Mg", 0.5971, 0.1319, 0.5961], ["O", 0.797, 0.9643, 0.9591], ["O", 0.6395, 0.4735, 0.7215], ["Mg", 0.7942, 0.4589, 0.6855], ["O", 0.3981, 0.6658, 0.7095], ["O", 0.7274, 0.7336, 0.4825], ["O", 0.8752, 0.9762, 0.8723], ["Mg", 0.4162, 0.6474, 0.772], ["Er", 0.7961, 0.1309, 0.9096], ["O", 0.608, 0.0619, 0.894], ["O", 0.5013, 0.7107, 0.5453], ["O", 0.2242, 0.3227, 0.62], ["O", 0.7833, 0.4669, 0.9577], ["O", 0.9723, 0.2776, 0.5589], ["Mg", 0.8662, 0.9293, 0.6028], ["O", 0.0413, 0.7182, 0.8403]]}, "structure_after_r2scan": {"lattice_angstrom": [[10.88, 0.0, 0.0], [0.0, 10.88, 0.0], [0.0, 0.0, 31.228]], "sites_fractional": [["Si", 0.9703, 0.9854, 0.4316], ["Si", 0.266, 0.2638, 0.4374], ["Si", 0.0168, 0.5177, 0.4363], ["Si", 0.224, 0.7363, 0.4336], ["Si", 0.5003, 0.02, 0.4378], ["Si", 0.7204, 0.2168, 0.4366], ["Si", 0.4813, 0.4718, 0.4365], ["Si", 0.7626, 0.7753, 0.4341], ["Si", 0.1182, 0.3686, 0.3949], ["Si", 0.3702, 0.1267, 0.3917], ["Si", 0.1167, 0.8753, 0.3909], ["Si", 0.3785, 0.6277, 0.3955], ["Si", 0.6235, 0.3687, 0.3933], ["Si", 0.8634, 0.1237, 0.39], ["Si", 0.6141, 0.8781, 0.394], ["Si", 0.872, 0.6263, 0.394], ["Si", 0.9964, 0.2484, 0.3489], ["Si", 0.2473, 0.9993, 0.3487], ["Si", 0.9963, 0.7466, 0.3476], ["Si", 0.249, 0.4979, 0.3507], ["Si", 0.4983, 0.2483, 0.3479], ["Si", 0.7422, 0.9955, 0.3477], ["Si", 0.4985, 0.7491, 0.3492], ["Si", 0.7486, 0.4985, 0.35], ["Si", 0.125, 0.125, 0.3048], ["Si", 0.375, 0.375, 0.3048], ["Si", 0.125, 0.625, 0.3048], ["Si", 0.375, 0.875, 0.3048], ["Si", 0.625, 0.125, 0.3048], ["Si", 0.875, 0.375, 0.3048], ["Si", 0.625, 0.625, 0.3048], ["Si", 0.875, 0.875, 0.3048], ["Si", 0.0, 0.0, 0.2613], ["Si", 0.25, 0.25, 0.2613], ["Si", 0.0, 0.5, 0.2613], ["Si", 0.25, 0.75, 0.2613], ["Si", 0.5, 0.0, 0.2613], ["Si", 0.75, 0.25, 0.2613], ["Si", 0.5, 0.5, 0.2613], ["Si", 0.75, 0.75, 0.2613], ["Si", 0.125, 0.375, 0.2177], ["Si", 0.375, 0.125, 0.2177], ["Si", 0.125, 0.875, 0.2177], ["Si", 0.375, 0.625, 0.2177], ["Si", 0.625, 0.375, 0.2177], ["Si", 0.875, 0.125, 0.2177], ["Si", 0.625, 0.875, 0.2177], ["Si", 0.875, 0.625, 0.2177], ["Si", 0.0, 0.25, 0.1742], ["Si", 0.25, 0.0, 0.1742], ["Si", 0.0, 0.75, 0.1742], ["Si", 0.25, 0.5, 0.1742], ["Si", 0.5, 0.25, 0.1742], ["Si", 0.75, 0.0, 0.1742], ["Si", 0.5, 0.75, 0.1742], ["Si", 0.75, 0.5, 0.1742], ["Si", 0.125, 0.125, 0.1306], ["Si", 0.375, 0.375, 0.1306], ["Si", 0.125, 0.625, 0.1306], ["Si", 0.375, 0.875, 0.1306], ["Si", 0.625, 0.125, 0.1306], ["Si", 0.875, 0.375, 0.1306], ["Si", 0.625, 0.625, 0.1306], ["Si", 0.875, 0.875, 0.1306], ["Si", 0.0067, 0.9915, 0.086], ["Si", 0.2515, 0.252, 0.0869], ["Si", 0.9982, 0.4994, 0.0867], ["Si", 0.2532, 0.7498, 0.0846], ["Si", 0.4992, 0.0017, 0.0864], ["Si", 0.7572, 0.247, 0.0883], ["Si", 0.499, 0.4987, 0.0864], ["Si", 0.754, 0.7505, 0.0872], ["Si", 0.1223, 0.3726, 0.0435], ["Si", 0.3855, 0.1394, 0.0422], ["Si", 0.1355, 0.877, 0.0374], ["Si", 0.3762, 0.6221, 0.04], ["Si", 0.6377, 0.3772, 0.0465], ["Si", 0.8802, 0.1182, 0.0447], ["Si", 0.6276, 0.8749, 0.0444], ["Si", 0.8839, 0.6334, 0.0422], ["Si", 0.0245, 0.2188, 0.0014], ["Si", 0.2552, 0.0277, 0.998], ["Si", 0.0272, 0.7288, 0.9941], ["Si", 0.2264, 0.5113, 0.999], ["Si", 0.5416, 0.2412, 0.9997], ["Si", 0.735, 0.0173, 0.0017], ["Si", 0.5302, 0.7299, 0.0003], ["Si", 0.739, 0.5225, 0.0033], ["O", 0.7844, 0.513, 0.8197], ["O", 0.9974, 0.1516, 0.6404], ["O", 0.9553, 0.7972, 0.6358], ["O", 0.1568, 0.4242, 0.7106], ["Mg", 0.0303, 0.5246, 0.7404], ["O", 0.4197, 0.0786, 0.8119], ["O", 0.8746, 0.5668, 0.7182], ["O", 0.3717, 0.2834, 0.8703], ["O", 0.0515, 0.9412, 0.7959], ["O", 0.2249, 0.6096, 0.631], ["O", 0.6087, 0.1211, 0.4509], ["Mg", 0.1304, 0.2773, 0.6744], ["Mg", 0.6087, 0.2313, 0.6844], ["O", 0.6522, 0.9693, 0.7946], ["O", 0.4527, 0.8703, 0.8743], ["Mg", 0.841, 0.115, 0.6801], ["O", 0.5741, 0.3173, 0.8136], ["Mg", 0.5318, 0.0835, 0.76], ["Mg", 0.6611, 0.8137, 0.7645], ["Mg", 0.8569, 0.6562, 0.6006], ["O", 0.627, 0.1189, 0.986], ["O", 0.3676, 0.468, 0.7839], ["O", 0.0521, 0.4427, 0.7945], ["Mg", 0.3721, 0.615, 0.5866], ["Mg", 0.5151, 0.3826, 0.7564], ["Mg", 0.642, 0.416, 0.9206], ["O", 0.7756, 0.2553, 0.4836], ["Mg", 0.5066, 0.9644, 0.9303], ["Mg", 0.5752, 0.8258, 0.579], ["Mg", 0.9622, 0.546, 0.8351], ["O", 0.2297, 0.8043, 0.5666], ["O", 0.0001, 0.5518, 0.5752], ["Mg", 0.8417, 0.8364, 0.9169], ["Mg", 0.2105, 0.3738, 0.7708], ["O", 0.6861, 0.7834, 0.7021], ["O", 0.7402, 0.0373, 0.6294], ["Mg", 0.523, 0.1776, 0.8514], ["Mg", 0.2329, 0.584, 0.6922], ["O", 0.7374, 0.5613, 0.6361], ["O", 0.2557, 0.7248, 0.9036], ["Mg", 0.1301, 0.7763, 0.7886], ["Mg", 0.8966, 0.8209, 0.8275], ["O", 0.3094, 0.7975, 0.7783], ["O", 0.4845, 0.487, 0.6178], ["O", 0.266, 0.4394, 0.957], ["O", 0.9881, 0.4865, 0.4859], ["O", 0.2111, 0.063, 0.5653], ["Mg", 0.6369, 0.914, 0.8547], ["O", 0.8515, 0.2097, 0.7953], ["Mg", 0.3129, 0.9404, 0.6023], ["O", 0.4462, 0.2611, 0.5493], ["Mg", 0.3517, 0.3793, 0.5141], ["O", 0.9942, 0.7716, 0.5216], ["O", 0.7519, 0.7921, 0.5728], ["Mg", 0.1006, 0.1941, 0.5879], ["Mg", 0.661, 0.6229, 0.8464], ["Mg", 0.3856, 0.3777, 0.9219], ["Mg", 0.3831, 0.8341, 0.5198], ["O", 0.5783, 0.6735, 0.7921], ["Mg", 0.0857, 0.0132, 0.6704], ["Mg", 0.4451, 0.4226, 0.8379], ["O", 0.194, 0.047, 0.8798], ["O", 0.1253, 0.6169, 0.9857], ["Er", 0.9102, 0.7686, 0.7097], ["O", 0.6292, 0.6195, 0.9897], ["Mg", 0.8342, 0.2142, 0.6057], ["Mg", 0.3946, 0.9052, 0.816], ["O", 0.5026, 0.7907, 0.954], ["O", 0.1304, 0.6193, 0.4455], ["Mg", 0.3269, 0.8354, 0.7097], ["Mg", 0.1519, 0.4761, 0.5989], ["Mg", 0.7987, 0.0606, 0.767], ["O", 0.1889, 0.1294, 0.7039], ["Mg", 0.3675, 0.1287, 0.6942], ["Mg", 0.832, 0.8356, 0.5184], ["O", 0.9819, 0.7627, 0.946], ["O", 0.8298, 0.763, 0.7734], ["Mg", 0.9055, 0.3908, 0.9196], ["Mg", 0.0922, 0.0739, 0.7557], ["Mg", 0.1121, 0.1727, 0.9175], ["Mg", 0.902, 0.4346, 0.5385], ["O", 0.5315, 0.475, 0.4863], ["O", 0.2434, 0.7886, 0.4821], ["Er", 0.1171, 0.6276, 0.521], ["Mg", 0.6413, 0.3352, 0.5216], ["O", 0.6881, 0.0874, 0.7166], ["Mg", 0.271, 0.8994, 0.9034], ["Mg", 0.7476, 0.3357, 0.8241], ["Mg", 0.0371, 0.0305, 0.8486], ["Er", 0.5613, 0.6276, 0.67], ["O", 0.1569, 0.2067, 0.7942], ["O", 0.3573, 0.3868, 0.4459], ["O", 0.1421, 0.1274, 0.9812], ["O", 0.6817, 0.2637, 0.5776], ["Mg", 0.0051, 0.28, 0.8171], ["Mg", 0.6574, 0.4397, 0.5996], ["Mg", 0.3587, 0.1106, 0.5272], ["Mg", 0.908, 0.152, 0.5136], ["O", 0.2576, 0.2232, 0.4873], ["Mg", 0.4301, 0.6989, 0.9035], ["O", 0.0993, 0.6939, 0.7286], ["Mg", 0.0929, 0.6569, 0.8998], ["O", 0.0089, 0.501, 0.8921], ["O", 0.5166, 0.5262, 0.8868], ["Mg", 0.7416, 0.5824, 0.7627], ["O", 0.0245, 0.0539, 0.4737], ["O", 0.7271, 0.489, 0.5433], ["O", 0.5212, 0.3142, 0.9545], ["O", 0.5084, 0.7972, 0.6355], ["O", 0.8623, 0.8866, 0.4498], ["O", 0.9647, 0.2475, 0.9544], ["O", 0.9472, 0.0013, 0.7156], ["O", 0.2215, 0.8969, 0.6566], ["O", 0.3325, 0.989, 0.9554], ["Mg", 0.393, 0.323, 0.6102], ["Er", 0.6042, 0.9394, 0.6725], ["Mg", 0.623, 0.6147, 0.5166], ["O", 0.7555, 0.3126, 0.8883], ["O", 0.4274, 0.9806, 0.4811], ["O", 0.4663, 0.9795, 0.5678], ["Mg", 0.2767, 0.1578, 0.8369], ["O", 0.7344, 0.7682, 0.8715], ["O", 0.9125, 0.9969, 0.5481], ["O", 0.7749, 0.2867, 0.6638], ["O", 0.4736, 0.1768, 0.6421], ["O", 0.4759, 0.2343, 0.7279], ["Er", 0.099, 0.9329, 0.5269], ["O", 0.4471, 0.9722, 0.7147], ["Mg", 0.1363, 0.763, 0.6233], ["O", 0.991, 0.1951, 0.8731], ["O", 0.265, 0.505, 0.5475], ["Mg", 0.5592, 0.1352, 0.5878], ["O", 0.7909, 0.973, 0.956], ["O", 0.6281, 0.4833, 0.7208], ["Mg", 0.7797, 0.4549, 0.6844], ["O", 0.3902, 0.6601, 0.7077], ["O", 0.7156, 0.7316, 0.4809], ["O", 0.8852, 0.9599, 0.8715], ["Mg", 0.4095, 0.6435, 0.77], ["Er", 0.8115, 0.1241, 0.9029], ["O", 0.6175, 0.0646, 0.8898], ["O", 0.4867, 0.7052, 0.544], ["O", 0.2077, 0.3149, 0.6185], ["O", 0.7794, 0.4636, 0.958], ["O", 0.9554, 0.2683, 0.5584], ["Mg", 0.852, 0.9204, 0.6018], ["O", 0.0343, 0.7108, 0.839]]}, "definitions": "The barrier for holes is the channel's valence edge less the insulator's, and that for electrons is the insulator's conduction edge less the channel's. By our own rule, the glass's valence edge passes over one filled level for every 20 anions, which in oxides usually puts it 0.2 to 0.7 eV under the highest, and with nitrogen can put it further. Its conduction edge passes over up to as many empty levels that are spread over fewer than ten atoms.", "run_times": ["r²SCAN and HSE06 on the channel's crystal in our DFT code (8 atoms): 26 s on 16 vCPUs (Intel Xeon).", "melt, quench and vibrations of the glass with PET-MAD, 6 runs (127 atoms): 2,416 to 4,914 s each on 4 vCPUs (AMD EPYC).", "r²SCAN relaxation of the glass in our DFT code, 6 runs (127 atoms): 171 to 500 s each on 16 vCPUs (AMD EPYC, Intel Xeon).", "levels of the glass in our DFT code, once with HSE06 and twice with dielectric-dependent PBE0, 6 runs (127 atoms): 329 to 1,251 s each on 16 vCPUs (AMD EPYC, Intel Xeon).", "melt and quench of the insulator on the channel with PET-MAD, 10 runs (235 atoms): 672 to 1,534 s each on 16 vCPUs (AMD EPYC, Intel Xeon).", "r²SCAN relaxation of the stack in our DFT code, 10 runs (235 atoms): 161 to 289 s each on 16 vCPUs (AMD EPYC, Intel Xeon)."]}